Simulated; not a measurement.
{"formula": "HgCl", "space_group": "I4/mmm", "property": "relaxed structure and ground state", "method": {"name": "r²SCAN-L", "program": "VASP 6.6.1", "in_general": "The crystal is relaxed with density functional theory in VASP, a plane-wave PAW code, using r²SCAN-L, a meta-GGA functional that takes the density's Laplacian in place of the orbitals' kinetic energy, with spin. DFT starts from a learned potential's guess (PET-MAD or PET-OMat) where that lies near the starting structure, and from the starting structure too where the guess goes far. A few collinear magnetic orders are tried wherever a moment survives, and the relaxation keeps the starting symmetry unless such an order lowers it. All this is at 0 K, for perfectly ordered crystals, without zero-point energy, spin–orbit coupling, a Hubbard U or long-range dispersion forces. VASP gives the energies, forces and stresses, and our own optimiser moves the atoms and the cell, with the stress corrected for the finite cutoff. With moments it converges badly in VASP at these settings. In our tests on 16 small magnets a tenth of its runs failed, and only four crystals had a result after four or more hours on 16 CPUs. Four elements that it doesn't take here converged in it to energies that seem too low by over 0.1 eV per atom, and a compound could do the same.", "caveats": ["In our tests this functional took one or more elements, which it isn't run on, to energies that seem too low by over 0.1 eV per atom. A compound could do the same."]}, "values": {"volume_Å3_per_atom": 28.56, "density_g_per_cm3": 6.86, "formation_energy_eV_per_atom": -0.668, "band_gap_eV": 2.62, "least_direct_gap_eV": 3.13, "magnetic_order": "none"}, "structure": {"cell": {"a": 4.534, "c": 11.111}, "sites": [["Hg", "4e", 0, 0, 0.1164], ["Cl", "4e", 0, 0, 0.3377]], "relaxed_in": "r²SCAN-L", "starting_structure": "a measured one from the Crystallography Open Database", "before_relaxation": {"space_group": "I4/mmm", "cell": {"a": 4.479, "c": 10.905}, "sites": [["Hg", "4e", 0, 0, 0.119], ["Cl", "4e", 0, 0, 0.3356]]}}, "measured": ["Measured at an unlisted temperature: a = 4.479 Å and c = 10.905 Å (Calos et al., Zeitschrift für Kristallographie 187, 305, 1989; COD 9008395). The relaxed volume is 4.4% larger. In the measured cell, the relaxed fractional coordinates put every atom within 0.03 Å of its measured place."], "notes_on_the_results": {"notes": ["Relaxed HgCl: space group I4/mmm, 4 atoms in the primitive cell, 28.56 Å³ per atom, 6.86 g/cm³", "Neighbours: Hg has 1 Cl at 2.46 Å and 1 Hg at 2.59 Å (Cl–Hg–Hg 180°) [4 more Cl at 3.25 Å]. Cl has 1 Hg at 2.46 Å.", "The strongest bonds, judged by their lengths, form separate Hg₂Cl₂ groups, and the shortest contact between those is Hg–Cl at 3.25 Å.", "Formation energy: −0.668 eV per atom, from fcc Hg (space group Fm-3m, not its usual form) and Cl₂ molecules.", "Magnetism: no moments survive from a start with parallel spins.", "Band gap (r²SCAN-L): 2.62 eV, indirect, from the zone-boundary point k = (0.5, 0, 0.5) to a point near k = (0.02, 0.02, 0.68). The least direct gap is 3.13 eV, at a point near k = (0, 0, 0.86). Here k is in the reciprocal axes of the conventional cell."]}, "run_times": {"this_calculation": ["VASP, r²SCAN-L single point (4 atoms, 75 k-points, spin-polarised, light settings): 95 s on 4 vCPUs (AMD EPYC).", "The learned potential PET-OMat, finite-difference Hessian to precondition DFT's relaxation, 2 runs (4 atoms): 9 to 14 s each on 4 vCPUs.", "VASP, r²SCAN-L relaxation (4 atoms, 75 k-points, 4 steps): 6.2 min on 4 vCPUs (AMD EPYC).", "VASP, r²SCAN-L relaxation (4 atoms, 200 k-points, 5 steps): 18 min on 16 vCPUs (AMD EPYC).", "VASP, r²SCAN-L single point with band energies (4 atoms, 75 k-points, bands at 107 k-points): 3.8 min on 4 vCPUs (AMD EPYC).", "Together these used 5.6 vCPU-hours."]}}